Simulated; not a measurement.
{"formula": "C4H4O4Pb", "space_group": "P2_1/c", "property": "band gap under pressure", "method": {"name": "r²SCAN+rVV10, from cells of slightly less and more volume with the shape and atoms relaxed, at 0 K", "program": "dft", "known_error": "In our tests of r²SCAN on nine mostly stiff crystals without moments, the gap's dE/d ln V was on average 1.0 eV from the measured one and its dE/dP 7 meV per GPa, though a soft crystal's error per GPa can be many times that."}, "notes": ["Its molecules, chains or layers are only weakly bound to one another, so the modulus, and any slope per GPa, is rough.", "The slopes leave out spin–orbit coupling, which can change them.", "The remaining notes are on the crystal's structure and ground state.", "The gap in r²SCAN+rVV10 is typically 20 to 30% too narrow, by our tests.", "With spin–orbit coupling a gap in r²SCAN+rVV10 is usually too narrow, so it needn't be nearer the real one than the gap without."], "structure": {"cell": {"a": 9.519, "b": 6.605, "c": 8.915, "beta": 105.86}, "sites": [["Pb", "4e", 0.0673, 0.2402, 0.3614], ["H", "4e", 0.3146, 0.6524, 0.1424], ["H", "4e", 0.3912, 0.0708, 0.0367], ["H", "4e", 0.4108, 0.6954, 0.0031], ["H", "4e", 0.4912, 0.5527, 0.7083], ["C", "4e", 0.1875, 0.73, 0.4266], ["C", "4e", 0.28, 0.0566, 0.2116], ["C", "4e", 0.3284, 0.7407, 0.5543], ["C", "4e", 0.3826, 0.5364, 0.6279], ["O", "4e", 0.0871, 0.641, 0.9245], ["O", "4e", 0.1426, 0.0462, 0.1428], ["O", "4e", 0.1722, 0.5988, 0.3199], ["O", "4e", 0.3277, 0.1426, 0.3402]], "relaxed_in": "r²SCAN+rVV10", "starting_structure": "a measured one from the Crystallography Open Database"}, "values": {"gap_slope_with_pressure_meV_per_GPa": -98.1, "gap_slope_with_log_volume_eV": 2.41, "least_direct_gap_slope_with_log_volume_eV": 2.82, "hydrostatic_bulk_modulus_GPa": 24.6}, "ground_state": {"method": "r²SCAN+rVV10", "program": "dft", "energy_above_hull_meV_per_atom": 100, "band_gap_eV": 3.82, "band_gap_with_spin_orbit_eV": 3.54, "magnetic_order": "none"}, "notes_on_the_results": {"notes": ["With 2% less and more volume (steps of 0.02 in ln V), and the shape and atoms relaxed, the pressure changes by +0.55 and −0.44 GPa, which is a bulk modulus of 24.6 GPa. Each 1% of volume changes a by 0.36%, b by 0.37% and c by 0.29%, and the angles too.", "The r²SCAN+rVV10 gap changes by −48 meV when squeezed and by +49 meV when stretched, so dE/d ln V is 2.41 eV and dE/dP is −98.1 meV per GPa.", "The least direct gap changes by −56 meV when squeezed and by +57 meV when stretched, so its dE/d ln V is 2.82 eV and its dE/dP is −114.9 meV per GPa.", "The remaining notes are on the crystal's structure and ground state.", "Its volume ends 5% smaller than in the measured structure from which it began. The calculation leaves out thermal and zero-point expansion."]}, "run_times": {"this_property": ["r²SCAN+rVV10 relaxation in a fixed cell, 9 runs (52 atoms, 72 k-points): from 20 s (1 step) to 1.9 min (8 steps) on 16 vCPUs, summing to 7.7 min.", "r²SCAN+rVV10 single point with band energies, 3 runs (52 atoms, 18 k-points, bands at 42 k-points): 11 to 21 s each on 16 vCPUs (AMD EPYC), summing to 43 s.", "Together these used 2.2 vCPU-hours."]}}